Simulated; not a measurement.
{"formula": "Cr5Si3", "space_group": "I4/mcm", "property": "surface energy and work function", "of": {"face": "(1 1 0)", "terminations": ["2 Si, with Cr at 0.92 Å beneath it as cut", "2 Cr, with Si at 0.15 Å beneath it as cut"]}, "method": {"name": "r²SCAN on a slab", "program": "dft"}, "notes": ["The cut breaks 39.9 Cr–Si (2.41 to 2.50 Å) and 20.0 Cr–Cr (3.01 to 3.07 Å) bonds per nm², for the two new faces together.", "The slab's two sides differ, so its energy and stress are their means, and any pair of numbers is in the order of the terminations.", "The slab is bare and stoichiometric. A learned potential (PET-OMat) chose its cut and starting positions, from which r²SCAN relaxed it, with its middle held.", "The remaining notes are on the crystal's structure and ground state.", "A real form can lie above another if it is made at high pressure or temperature. DFT can also misrank two forms, as r²SCAN puts rutile above anatase, and hcp Co above bcc.", "r²SCAN puts the magnetic metals Cr, Fe and Co too low in energy beside many of their compounds, so one that has been made can seem unstable, most of all where that element is among its competing phases.", "r²SCAN can give a metal moments that are too large, or that the real one lacks, and can choose the wrong order."], "caution": "Some of these results are doubtful; see the notes after them.", "values": {"mean_surface_energy_J_per_m2": null, "work_function_eV": null}, "structure": {"cell": {"a": 9.171, "c": 4.637}, "sites": [["Cr", "4b", 0, 0.5, 0.25], ["Cr", "16k", 0.078, 0.2262, 0], ["Si", "4a", 0, 0, 0.25], ["Si", "8h", 0.1647, 0.6647, 0]], "relaxed_in": "r²SCAN", "starting_structure": "a measured one from the Crystallography Open Database", "slab": {"atoms": 32, "thickness_A": 13.0, "surface_cell": {"a": 4.64, "b": 6.89, "gamma": 70.3}}}, "ground_state": {"method": "r²SCAN", "program": "dft", "energy_above_hull_meV_per_atom": 26, "magnetic_order": "antiferromagnetic"}, "notes_on_the_results": {"notes": ["The slab, or the cell that it's set against, may not have kept the crystal's state of spins and orbitals. So its figures are unreliable, and none is given as a value.", "The remaining notes are on the crystal's structure and ground state.", "The crystal lies 26 meV per atom above another structure of this formula, one built by analogy with a form of Mn₅Si₃, in space group P6_3/mcm.", "In its magnetic order, a distortion strains the crystal by up to 0.6% and shifts atoms by up to 0.04 Å, which is averaged out in the structure that is given."], "on_the_method": {"known_error": "None applies, since it gives no value."}}, "run_times": {"this_property": ["The learned potential PET-OMat, first guess at the structure, which DFT may not use (16 atoms): 8 s on 4 vCPUs (AMD EPYC).", "The learned potential PET-OMat, screening and relaxations of candidate slabs, 3 runs (at most 96 atoms): from 69 s (1 face) to 2.5 min (12 faces) on 16 vCPUs, summing to 5.0 min.", "r²SCAN relaxation in a fixed cell, with its SCF unconverged (48 atoms, 32 k-points, spin-polarised, cell with vacuum): 14 min on 16 vCPUs (AMD EPYC).", "r²SCAN relaxation in a fixed cell (48 atoms, 32 k-points, spin-polarised, cell with vacuum, 8 steps): 62 min on 32 vCPUs (AMD EPYC).", "r²SCAN relaxation in a fixed cell, 3 runs (spin-polarised, cell with vacuum): from 24 min (32 atoms, 64 k-points, 7 steps) to 63 min (48 atoms, 36 k-points, 11 steps) on 16 vCPUs, summing to 2.1 h.", "r²SCAN single point, 8 runs (spin-polarised): from 2.7 min (16 atoms, 1,024 k-points) to 2.6 h (64 atoms, 48 k-points, cell with vacuum) on 16 vCPUs, summing to 3.7 h.", "Together these used 131 vCPU-hours.", "These runs were for 4 cuts of its faces together."]}}